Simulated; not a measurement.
{"formula": "BaMnO2Cl", "space_group": "Cmcm", "property": "Bader charges", "method": {"name": "r²SCAN+U (U = 1.7 eV on Mn), with Bader's analysis of the density", "program": "our DFT code", "known_error": "In our tests on over 100 crystals, our DFT code's and VASP's mean charges of an element differed by 0.01 e in the median, and by about 0.3 e at most, in perchlorates, where our DFT code's match a calculation with all the electrons."}, "notes": ["A Bader charge is not an oxidation state: in a salt it's usually smaller, and in an alloy it also counts how the atoms share the space.", "Our own script averages the atoms' charges, and gives any maximum of the density on a bond between two like atoms of a non-metal or metalloid to those atoms.", "The remaining notes are on the crystal's structure and ground state.", "In our tests on oxides, the gap in r²SCAN with a U missed measured ones by 0.5 eV on average, and was about as often too wide as too narrow.", "r²SCAN+U can choose the wrong magnetic order, or give one to a crystal that really has none."], "structure": {"cell": {"a": 5.96, "b": 12.606, "c": 5.507}, "sites": [["Ba", "4c", 0, 0.1261, 0.25], ["Mn", "4c", 0, 0.4963, 0.25], ["O", "8e", 0.2836, 0, 0], ["Cl", "4c", 0, 0.735, 0.25]], "relaxed_in": "r²SCAN+U (U = 1.7 eV on Mn)", "starting_structure": "a calculated one from the Alexandria database"}, "values": {"mean_charges_e": {"Ba": 1.63, "Mn": 1.72, "O": -1.26, "Cl": -0.83}, "mean_basin_volumes_Å3": {"Ba": 25.8, "Mn": 11.5, "O": 15.8, "Cl": 34.6}}, "ground_state": {"method": "r²SCAN+U", "program": "our DFT code", "energy_above_hull_meV_per_atom": 0, "magnetic_order": "antiferromagnetic"}, "run_times": {"this_property": ["Our DFT code, r²SCAN+U single point with Bader charges (10 atoms, 200 k-points, spin-polarised): 2.5 min on 4 vCPUs (Intel Xeon)."]}}